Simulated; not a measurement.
{"formula": "SrLa5Sn3", "space_group": "P6_3/mcm", "property": "Mössbauer parameters", "of": {"nucleus": "119Sn"}, "method": {"name": "r²SCAN", "program": "dft", "known_error": "In our tests its isomer shifts missed 27 measured ones by 0.12 mm/s on average, and its splittings were typically a quarter off, and too large for tin(II)."}, "notes": ["The parameters are for atoms at rest. Velocities are for the γ ray of 23.87 keV. The splitting has the sign of eQVzz, for the excited level's tabulated quadrupole moment Q of −132 mb (Stone, IAEA, INDC(NDS)-0833, 2021).", "The hyperfine field rests on the calculated magnetic order, leaves out its orbital and dipolar parts, and isn't given as a value. At Sb in Pd₂MnSb it was 15% too large (Phys. Rev. C 13, OSTI 7362589).", "The isomer shift is against CaSnO₃ or SnO₂, from the density at the nucleus by a straight line that is fitted to the measured shifts of 27 sites. How well it ranks similar crystals hasn't been tested.", "Spin–orbit coupling is left out, which can move the gradients at and beside Sn. In our tests it moved some heavy elements' by next to nothing, and Bi's in Bi₂Se₃ by over half.", "The gradients are those of the magnetic state, whose order, uneven filling of the orbitals or slight distortion can give a site a gradient or an asymmetry that the structure's symmetry forbids.", "The remaining notes are on the crystal's structure and ground state.", "r²SCAN can give a metal moments that are too large, or that the real one lacks, and can choose the wrong order."], "structure": {"cell": {"a": 9.868, "c": 7.027}, "sites": [["Sr", "2b", 0, 0, 0], ["La", "4d", "1/3", "2/3", 0], ["La", "6g", 0.3391, 0, 0.25], ["Sn", "6g", 0.6695, 0, 0.25]], "relaxed_in": "r²SCAN", "starting_structure": "a calculated one from the Alexandria database"}, "values": {"sites": {"Sn": {"isomer_shift_mm_per_s": 1.84, "quadrupole_splitting_mm_per_s": -0.28, "Vzz_1e21_V_per_m2": 3.24, "asymmetry": 0.45, "Vzz_axis": "along c (towards a neighbouring La)", "contact_hyperfine_field_T": null}}}, "ground_state": {"method": "r²SCAN", "program": "dft", "energy_above_hull_meV_per_atom": 25, "magnetic_order": "ferromagnetic"}, "notes_on_the_results": {"notes": ["At Sn the calculation gives a contact hyperfine field of −2.7 T, counted as positive along the crystal's net spin moment.", "By Löwdin's projections, Sn's valence shell holds 1.36 s and 3.10 p electrons, of which the p orbital along the axis of Vzz holds 1.02 electrons, and the two across it 1.04 each on average. These counts move charge from anions to cations, so they compare only between sites with like neighbours, and to about 0.03 electron. In our tests an imbalance of under 0.2 electron followed the gradient poorly. In a few test crystals an s electron was worth about +3.6 mm/s of shift, and a p electron −0.4."]}, "run_times": {"this_property": ["r²SCAN single point with electric field gradients, 2 runs (18 atoms, spin-polarised): 42 s (175 k-points) and 1.7 min (441 k-points) on 16 vCPUs (AMD EPYC).", "r²SCAN single point (18 atoms, 175 k-points, spin-polarised): 59 s on 16 vCPUs (AMD EPYC).", "Together these used 54 vCPU-minutes."]}}